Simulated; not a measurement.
{"step": "SiBr2* → SiBr* + Br*", "face": "Mo₅Si₃(110)", "about": "Part of a network of reactions for the thermal atomic layer deposition of Mo5Si3 on itself. The slab was cut from the crystal at rev-vdW-DF2's lattice (a = 9.661, c = 4.905 Å), and is 6.8 Å thick, with its lowest 39% of atoms held and Si outermost. In rev-vdW-DF2 it had the lowest surface energy of 18 endings of 3 low-index faces that aren't polar, each in its smallest cell, at chemical potentials midway between those of the film's equilibria with its two neighbouring solids. In rev-vdW-DF2's tests of this slab with Cl, CO and an adatom, a finer k-mesh than the energies' moved an energy of adsorption by up to 0.01 eV (0.7%), a wider cell (where the site was the same) by 0.010 eV (0.5%), and more held layers by 0.11 eV (5.8%), where the percentages are of those energies' mean size.", "method": "Plane-wave PAW DFT in our DFT code. rev-vdW-DF2 made the structures and vibrations, from starts that learned potentials proposed, and r²SCAN+rVV10, optB88-vdW and RPBE are single points on those structures. optB88-vdW is close kin to rev-vdW-DF2, so their agreement shows little, and RPBE has no dispersion, so it binds large fragments too weakly. A star marks what is adsorbed. Each fragment is alone in its cell on a clean face, where a film that grows is crowded and rough. Energies are electronic, with no zero-point energy unless they say so. The slab is Mo30Si24, with its lowest 21 atoms held, in a cell of 1.01 nm² by 25 Å, with a dipole correction. Its k-mesh is 2×2 shifted for structures and 3×3 for energies, which are extrapolated from a Gaussian smearing of 0.2 eV. Each energy had a search for lower electronic states. rev-vdW-DF2's also tested for a magnet, and the other methods have spin only where it found one. Wavenumbers are with the slab held still, so by the reduced mass the stretch of a bond to one of its atoms is too low, by up to about half where that atom is much the lighter. Reactants and products are each at their lowest found, and apart, from runs that aren't among those timed here. Free molecules and solids were relaxed in rev-vdW-DF2 too, in cells and meshes of their own, and each method has one cutoff for them and the slab. Atoms count as bonded within 1.22 times the sum of their covalent radii plus 0.1 Å, and hollows of different stacking aren't told apart.", "search": "The learned potential PET-MAD began 18 scans and 40 guesses with the bonds half made, and refined the lowest, which it also tried at 24 other places. Another learned potential climbed from 32 copies of the lowest tops. DFT tried 2 of the lowest paths, and a lower one may exist. Moves between sites and conformers are taken to be faster than the step. One calculator jumped between all these structures, which is the likely cause of any warning on its trajectory's energy.", "known_errors": ["Against 15 barriers of small molecules on Ru, Rh, Ir and NiAl, derived from measurements (three are those of functionals that match molecular beams, one of them RPBE), the mean absolute error was 0.41 eV (46% of the mean size) in rev-vdW-DF2, 0.50 (55%) in r²SCAN+rVV10, 0.35 (39%) in optB88-vdW and 0.16 (18%) in RPBE. On average rev-vdW-DF2 put the 7 from the gas 0.56 eV (77%) too low, the 5 splittings on the surface 0.29 eV (31%) too low and the 3 recombinations 0.28 eV (22%) too high. In rev-vdW-DF2, 29 differences between them of over 0.2 eV (0.87 on average) were 58% off, and 86% had the right sign. So rev-vdW-DF2 missed our pass mark (0.2 eV and 25%, with differences under 50% off and 85% right in sign). RPBE met it. Trends between faces are barely tested. No measured case had a halogen, a precursor or a large ligand, or was on Mo or a silicide.", "A random 162 steps were searched again on PET-MAD alone, about three times as hard and from another seed. In rev-vdW-DF2 its top was over 0.1 eV lower (about 14% of a typical barrier) in 24, and that much higher in 11. Only 10 of the lower ones were converged saddles that lead to the products, and those were at most 0.5 eV lower.", "As a test of the program alone, VASP made r²SCAN+rVV10 single points on the same structures for 1099 steps of smaller fragments without spin. Its barriers differed from our DFT code's by a mean 0.004 eV (0.6% of their mean size), and by at most 0.03."], "outcome": "The top is a saddle that was converged on DFT's forces, with a negative curvature along its mode. DFT relaxations from its two sides gave the structures before and after it. Those could stop at 0.05 eV/Å, so either may be a shelf and no true minimum.", "top_above_the_reactants_eV": {"rev-vdW-DF2": 0.57, "r²SCAN+rVV10": 0.65, "optB88-vdW": 0.6, "RPBE": 0.63, "range": "0.08 eV, 13% of their mean size (0.08 eV without RPBE)"}, "top_above_the_free_molecule_eV": {"rev-vdW-DF2": -2.07, "r²SCAN+rVV10": -2.31, "optB88-vdW": -2.03, "RPBE": -1.17, "range": "1.14 eV, 60% of their mean size (0.28 eV without RPBE)", "signs": "agree"}, "reaction_energy_eV": {"rev-vdW-DF2": -0.48, "r²SCAN+rVV10": -0.52, "optB88-vdW": -0.44, "RPBE": -0.39, "range": "0.13 eV, 28% of their mean size (0.08 eV without RPBE)", "signs": "agree"}, "rates": {"about": "By transition-state theory, at kT/h over the highest in free energy of the top and the two sides, with no tunnelling, diffusion or count of equivalent paths. Where two fragments meet, a constant is per site, and is to be multiplied by both coverages. The adsorbate's atoms vibrate harmonically on a rigid slab, with imaginary modes and those under 50 cm⁻¹ raised to that, which understates the entropy of what is loosely bound.", "°C": [200, 300, 400], "forward": {"rev-vdW-DF2_zero_point_change_to_the_top_eV": -0.01, "rev-vdW-DF2_prefactor_over_the_top_at_300_°C_per_s": "3.9e+12", "log10_rate_constant_per_s": {"rev-vdW-DF2": [6.6, 7.7, 8.4], "r²SCAN+rVV10": [5.8, 7.0, 7.9], "optB88-vdW": [6.3, 7.5, 8.2], "RPBE": [6.0, 7.2, 8.0], "range": [0.8, 0.7, 0.5], "range_without_RPBE": [0.8, 0.7, 0.5]}}, "backward": {"rev-vdW-DF2_zero_point_change_to_the_top_eV": -0.01, "rev-vdW-DF2_prefactor_over_the_top_at_300_°C_per_s": "5.5e+12", "log10_rate_constant_per_s": {"rev-vdW-DF2": [1.7, 3.6, 5.0], "r²SCAN+rVV10": [0.5, 2.6, 4.1], "optB88-vdW": [1.8, 3.7, 5.1], "RPBE": [2.0, 3.9, 5.2], "range": [1.5, 1.3, 1.1], "range_without_RPBE": [1.3, 1.1, 1.0]}}, "from_the_gas": {"about": "Of an ideal gas that is trapped at every collision, and then either leaves or takes this step, on 15 sites a nm².", "collisions_per_site_and_s_at_10_Pa": [5900.0, 5400.0, 4900.0], "log10_chance_per_collision": {"rev-vdW-DF2": [0.0, 0.0, 0.0], "r²SCAN+rVV10": [0.0, 0.0, 0.0], "optB88-vdW": [0.0, 0.0, 0.0], "RPBE": [0.0, 0.0, 0.0], "range": [0.0, 0.0, 0.0], "range_without_RPBE": [0.0, 0.0, 0.0]}}}, "in_rev-vdW-DF2": {"apart": {"SiBr2*": "Si to 2 Mo", "Br*": "Br to 2 Mo", "SiBr*": "Si to 2 Mo and 1 Si"}, "along_the_path": {"before": {"eV_against_the_top_on_the_structures_mesh": -0.54, "parting_Br1–Si2_Å": 2.27, "bonded": "Si to 2 Mo"}, "top": {"eV_against_the_top_on_the_structures_mesh": 0.0, "parting_Br1–Si2_Å": 2.74, "bonded": "Br to 1 Si; Si to 2 Mo and 1 Si"}, "after": {"eV_against_the_top_on_the_structures_mesh": -0.99, "parting_Br1–Si2_Å": 4.49, "bonded": "Br to 2 Mo; Si to 2 Mo and 1 Si"}}, "at_the_top": {"bonds_to_the_slab_Å": {"Br1–Si(s)": [2.8], "Si2–Mo(s)": [2.45, 2.45], "Si2–Si(s)": [2.83]}, "own_bonds_Å": {"Br1–Si2": 2.74, "Si2–Br3": 2.24}, "bader_charge_e": -0.43, "bader_charges_e": {"Br1": -0.5, "Si2": 0.69, "Br3": -0.62}, "work_function_eV": {"clean": 4.92, "with_it": 5.13}, "d_band_centre_of_the_bonded_atoms_when_clean_eV": -0.32, "largest_move_of_a_slab_atom_Å": 0.18, "wavenumbers_cm-1": "96i 36 45 51 84 116 178 246 474", "structure_Å": "Br1 0.00 0.00 1.62; Si2 1.97 -1.83 1.08; Br3 2.41 -2.24 3.24; Si(s) 0.60 -0.56 -1.06; Mo(s) 3.31 -1.15 -0.86; Mo(s) 1.39 -3.22 -0.86"}}, "notes": ["No barrier was sought between the gas and its adsorbed state."], "run_times": ["a search for a fragment's poses with the learned potential PET-MAD (57 atoms): 383 s on 16 vCPUs (Intel Xeon).", "a search for a step's saddles with the learned potential PET-MAD (57 atoms): 367 s on 16 vCPUs (AMD EPYC).", "rev-vdW-DF2 search for a saddle and its ends in our DFT code, with the learned potential PET-MAD choosing the steps (57 atoms): 446 s on 16 vCPUs (AMD EPYC).", "rev-vdW-DF2 relaxation of a slab in our DFT code (54 atoms): 20 s on 16 vCPUs (AMD EPYC).", "rev-vdW-DF2 single point on a slab in our DFT code, with a search for lower electronic states, 3 runs (54 to 57 atoms): 17 to 127 s each on 16 vCPUs (AMD EPYC, Intel Xeon).", "r²SCAN+rVV10 single point on a slab in our DFT code, with a search for lower electronic states, 2 runs (54 to 57 atoms): 51 to 69 s each on 16 vCPUs (AMD EPYC).", "optB88-vdW single point on a slab in our DFT code, with a search for lower electronic states, 2 runs (54 to 57 atoms): 27 to 41 s each on 16 vCPUs (AMD EPYC, Intel Xeon).", "RPBE single point on a slab in our DFT code, with a search for lower electronic states, 2 runs (54 to 57 atoms): 16 to 41 s each on 16 vCPUs (AMD EPYC, Intel Xeon).", "searches for saddles and their ends with a learned potential, and not DFT (57 atoms): 15 s on one shared H100.", "rev-vdW-DF2 force constants of an adsorbate by finite differences in our DFT code (57 atoms): 178 s on 16 vCPUs (AMD EPYC)."]}